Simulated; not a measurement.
{"formula": "Sr3Pd2P3", "space_group": "Cmcm", "property": "relaxed structure and formation energy", "method": {"name": "r²SCAN", "program": "dft", "known_error": "On compounds other than oxides and halides in our tests, it missed measured formation enthalpies by 0.06 eV per atom and volumes by 1.6% on average. Its competing phases and elements may have used any of our builds. Put on one zero, their energies agreed within 0.13 meV per atom in nine of ten, but about one magnetic run in fifty ended in another state."}, "notes": ["A learned potential took the relaxation's first steps, and DFT finished it. No distortion of lower symmetry was looked for, except any that an order of spins or orbitals brings, so the crystal may be unstable against one.", "The hull is built from a list of measured and predicted phases of these elements, in the same method. Most of those were relaxed by a learned potential and then loosely by DFT, which in a few left the potential's cell as it was.", "In our tests the cohesive energies of 22 transition metals missed by 0.4 eV per atom on average, and a compound carries its elements' errors in proportion.", "The states at the Fermi level are averaged over about 0.1 eV.", "A label such as Sr1 counts that element's sites, in the structure's order.", "The formation energy is relative to fcc Sr (ferromagnetic in r²SCAN, unlike the real metal; the moments lower that metal by about 8 meV per Sr atom), fcc Pd (ferromagnetic in r²SCAN, unlike the real metal; the moments lower that metal by about 10 meV per Pd atom) and black P (measured enthalpies usually start from red P or else from white P, which lies higher).", "Our list of phases has no other structure of this formula, so none was compared."], "structure": {"cell": {"a": 4.235, "b": 11.069, "c": 15.521}, "sites": [["Sr", "4c", 0, 0.057, 0.25], ["Sr", "8f", 0, 0.3486, 0.0945], ["Pd", "8f", 0, 0.3642, 0.6169], ["P", "4c", 0, 0.7647, 0.25], ["P", "8f", 0, 0.0692, 0.0528]], "relaxed_in": "r²SCAN", "before_relaxation": {"source": "a calculated one from the Alexandria database", "space_group": "Cmcm", "cell": {"a": 4.259, "b": 11.125, "c": 15.583}, "sites": [["Sr", "4c", 0, 0.0557, 0.25], ["Sr", "8f", 0, 0.3478, 0.0944], ["Pd", "8f", 0, 0.365, 0.6167], ["P", "4c", 0, 0.7635, 0.25], ["P", "8f", 0, 0.069, 0.0529]]}}, "values": {"formation_energy_eV_per_atom": -1.117, "energy_above_hull_meV_per_atom": 34, "cohesive_energy_eV_per_atom": 4.08, "band_gap_eV": 0.0, "states_at_fermi_level_per_eV_per_atom": 0.31, "unenhanced_sommerfeld_coefficient_mJ_per_K2_per_mol_of_atoms": 0.72, "density_g_per_cm3": 5.19, "volume_Å3_per_atom": 22.74, "magnetic_order": "none", "dimensions_of_bonding": 3, "is_polar": false, "nearest_neighbours_Å": {"P–P": 2.24, "Pd–P": 2.45, "Sr–P": 3.06}, "neighbours": {"Sr1": "5 P (2 at 3.06, 2 at 3.13 and 1 at 3.24 Å) and 4 Pd at 3.08 Å", "Sr2": "7 P at 3.16 to 3.34 Å and 4 Pd (2 at 3.19, 1 at 3.20 and 1 at 3.29 Å)", "Pd": "3 P (2 at 2.45 and 1 at 2.51 Å) and 6 Sr at 3.08 to 3.29 Å [PdP₃ trigonal plane]", "P1": "2 Pd at 2.51 Å (111° apart) and 7 Sr (2 at 3.13, 1 at 3.24 and 4 at 3.34 Å)", "P2": "1 P at 2.24 Å, 2 Pd at 2.45 Å and 6 Sr at 3.06 to 3.30 Å"}, "shortest_distances_of_other_pairs_Å": {"Sr–Sr": 3.95}, "lowest_mixture_of_other_formulas": [{"formula": "SrPdP", "space_group": "P6_3/mmc", "share_of_atoms": 0.75, "formation_energy_eV_per_atom": -1.117, "structure_is_by_analogy": true}, {"formula": "SrP", "space_group": "P-62m", "share_of_atoms": 0.25, "formation_energy_eV_per_atom": -1.251, "structure_is_from": "the Materials Project"}], "energy_above_that_mixture_meV_per_atom": 34}, "notes_on_the_results": {"notes": ["Through its 5 P, Sr1 shares faces with 2 Sr, edges with 4 Sr and 4 Pd, and corners with 14 Sr (Sr–P–Sr 85 to 137°) and 2 Pd. Through its 7 P, Sr2 shares faces with 4 Sr, edges with 7 Sr and 4 Pd, and corners with 10 Sr and 6 Pd. Through its 3 P, Pd shares edges with 6 Sr, and corners with 7 Sr and 3 Pd (Pd–P–Pd 111 to 119°).", "The relaxed crystal is itself among the listed phases, one from Alexandria.", "No moments survive from a start with parallel spins."]}, "run_times": {"relaxation_and_ground_state": ["The learned potential PET-MAD, first guess at the structure, which DFT may not use (16 atoms): 8 s on 4 vCPUs (Intel Xeon).", "r²SCAN single point, 3 runs (16 atoms): from 12 s (120 k-points, light settings) to 29 s (120 k-points, spin-polarised, light settings) on 4 vCPUs, summing to 70 s.", "r²SCAN single point (16 atoms, 288 k-points): 16 s on 16 vCPUs (AMD EPYC).", "r²SCAN relaxation (16 atoms, 120 k-points, 6 steps): 39 s on 16 vCPUs (Intel Xeon).", "r²SCAN single point with band energies (16 atoms, 180 k-points, bands at 130 k-points): 3 s on one H100 GPU.", "Together these used 20 vCPU-minutes and 3 s of an H100."]}}